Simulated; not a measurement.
{"series": "Knocking atoms off bare Cu(111), then modified (added S: 1 in the cell, or 1.5 per nm²), along the normal", "what_changes": "the kicked atoms", "about": "These values are gathered from the members' own records, and the series may have further members that aren't given here. A pair of members is compared in the methods that have both. The methods disagree on it if two put it in opposite orders, each by more than any stated margin, and it's otherwise too close to tell if one is within that margin. Signs are counted likewise. A percentage is null where the mean size is within the margin. Agreement between methods doesn't show that they're right.", "quantities": [{"quantity": "the least kick that takes it off, in eV", "methods_and_checks": ["Molecular dynamics in r²SCAN in VASP, on few k-points, with each threshold found to within 3%. Where surfaces are compared, each has one site, chosen for its few bonds to the host, and beside a foreign atom if any is. It needn't be the easiest site. A group's atoms all get the same velocity, and the threshold for a recoil of just one of them could be quite different. A sample was searched again in other functionals. Three thresholds in r²SCAN were checked against electron-beam damage. A threshold's largest part is the energy to free an atom, which was checked by 24 elements' cohesive energies, without zero-point or spin–orbit terms. In r²SCAN those are a mean of 0.36 eV (6%) off, and the differences between elements 0.51 eV (25%), of which 94% have the right sign. The three thresholds meet the marks that were set beforehand, but those differences miss theirs, of 20%, so a comparison between elemental solids is rough."], "members": [{"member": "CuS from atom 53, with 11 bonds to Cu", "r²SCAN": 8.75}, {"member": "S from atom 60, with 3 bonds to Cu", "r²SCAN": 4.87}]}, {"quantity": "the frozen removal energy, in eV", "methods_and_checks": ["In VASP, on few k-points. The energy to take the kicked atoms far away with every atom frozen, theirs and the slab's, as single points on the r²SCAN structure. The slab and the free atoms are each neutral, and each the lowest that a few starting spins led to. The other methods start from r²SCAN's electronic states, and only rVV10 has long-range dispersion. Nothing relaxes, so it's more than a desorption energy. It can't be measured."], "members": [{"member": "CuS from atom 53, with 11 bonds to Cu", "r²SCAN": 6.23, "r²SCAN+rVV10": 6.64, "PBEsol": 6.58, "RPBE": 4.62}, {"member": "S from atom 60, with 3 bonds to Cu", "r²SCAN": 4.59, "r²SCAN+rVV10": 4.76, "PBEsol": 4.99, "RPBE": 3.94}], "agreement": {"margin": 0.1, "all methods": {"on_each_member's_sign": {"agree": 2, "disagree": 0}, "on_each_pair's_order": {"agree": 1, "disagree": 0}}, "r²SCAN+rVV10 against r²SCAN": {"on_each_member's_sign": {"agree": 2, "disagree": 0}, "on_each_pair's_order": {"agree": 1, "disagree": 0}, "mean_difference": 0.29, "mean_absolute_difference_as_percent_of_the_mean_size": 5.4, "mean_absolute_difference_in_changes_between_members_as_percent_of_their_mean_size": 14.6}, "PBEsol against r²SCAN": {"on_each_member's_sign": {"agree": 2, "disagree": 0}, "on_each_pair's_order": {"agree": 1, "disagree": 0}, "mean_difference": 0.375, "mean_absolute_difference_as_percent_of_the_mean_size": 6.9, "mean_absolute_difference_in_changes_between_members_as_percent_of_their_mean_size": 3.0}, "RPBE against r²SCAN": {"on_each_member's_sign": {"agree": 2, "disagree": 0}, "on_each_pair's_order": {"agree": 1, "disagree": 0}, "mean_difference": -1.13, "mean_absolute_difference_as_percent_of_the_mean_size": 20.9, "mean_absolute_difference_in_changes_between_members_as_percent_of_their_mean_size": 58.5}}}]}